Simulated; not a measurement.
{"series": "surface segregation, as the crystal changes (dopant: C; its sublattice: anion sites; face: (001)-2×4 with mixed dimers; cover: none)", "what_changes": "the crystal", "about": "These values are gathered from the members' own records, and the series may have further members that aren't given here. A pair of members is compared in the methods that have both. The methods disagree on it if two put it in opposite orders, each by more than any stated margin, and it's otherwise too close to tell if one is within that margin. Signs are counted likewise. A percentage is null where the mean size is within the margin. Agreement between methods doesn't show that they're right.", "quantities": [{"quantity": "the segregation energy from a deep layer to the lowest site in the outermost layer of the atoms that it replaces, with any cover left in place, in eV", "methods_and_checks": ["Plane-wave PAW DFT on slabs in the DFT code, with no zero-point terms. The structures were relaxed with r²SCAN+rVV10, and any other method is a single point on those. This sort of step missed our check against measurements. Against 6 measured segregation enthalpies on Si(001) and Ge(001), r²SCAN+rVV10 was off by 0.29 eV on average (53% of their mean size), and too low in 4. On the same structures the error was 0.30 eV (53%) in HSE06-D3(BJ), 0.26 eV (47%) in rev-vdW-DF2, 0.28 eV (51%) in RPBE. Of 9 differences over 0.3 eV between those cases, r²SCAN+rVV10 had the right sign in 8, and was off by 0.39 eV (72%) on average. The references are all one laboratory's, from growth that may not have reached equilibrium, and no compound was checked. RPBE has no dispersion term, so can put a state that dispersion binds, as it does a large adsorbed molecule, far too high. The methods' agreement is therefore also counted without it. "], "members": [{"member": "GaP", "note": "Its own record lists a doubt. The program warned of one of its states in HSE06-D3(BJ).", "r²SCAN+rVV10": 0.63, "HSE06-D3(BJ)": 0.39, "rev-vdW-DF2": 0.77, "RPBE": 0.7}, {"member": "InP", "note": "Its own record lists a doubt. The program warned of one of its states in HSE06-D3(BJ).", "r²SCAN+rVV10": 0.39, "HSE06-D3(BJ)": 0.16, "rev-vdW-DF2": 0.58, "RPBE": 0.46}], "agreement": {"margin": 0.03, "all methods but RPBE": {"on_each_member's_sign": {"agree": 2, "disagree": 0}, "on_each_pair's_order": {"agree": 1, "disagree": 0}}, "all methods": {"on_each_member's_sign": {"agree": 2, "disagree": 0}, "on_each_pair's_order": {"agree": 1, "disagree": 0}}, "HSE06-D3(BJ) against r²SCAN+rVV10": {"on_each_member's_sign": {"agree": 2, "disagree": 0}, "on_each_pair's_order": {"agree": 1, "disagree": 0}, "mean_difference": -0.235, "mean_absolute_difference_as_percent_of_the_mean_size": 46.1, "mean_absolute_difference_in_changes_between_members_as_percent_of_their_mean_size": 4.2}, "rev-vdW-DF2 against r²SCAN+rVV10": {"on_each_member's_sign": {"agree": 2, "disagree": 0}, "on_each_pair's_order": {"agree": 1, "disagree": 0}, "mean_difference": 0.165, "mean_absolute_difference_as_percent_of_the_mean_size": 32.4, "mean_absolute_difference_in_changes_between_members_as_percent_of_their_mean_size": 20.8}, "RPBE against r²SCAN+rVV10": {"on_each_member's_sign": {"agree": 2, "disagree": 0}, "on_each_pair's_order": {"agree": 1, "disagree": 0}, "mean_difference": 0.07, "mean_absolute_difference_as_percent_of_the_mean_size": 13.7, "mean_absolute_difference_in_changes_between_members_as_percent_of_their_mean_size": 0.0}}}, {"quantity": "the segregation energy from a deep layer to the lowest site in the second outermost layer of the atoms that it replaces, with any cover left in place, in eV", "methods_and_checks": ["Plane-wave PAW DFT on slabs in the DFT code, with no zero-point terms. The structures were relaxed with r²SCAN+rVV10, and any other method is a single point on those. This sort of step missed our check against measurements. Against 6 measured segregation enthalpies on Si(001) and Ge(001), r²SCAN+rVV10 was off by 0.29 eV on average (53% of their mean size), and too low in 4. On the same structures the error was 0.30 eV (53%) in HSE06-D3(BJ), 0.26 eV (47%) in rev-vdW-DF2, 0.28 eV (51%) in RPBE. Of 9 differences over 0.3 eV between those cases, r²SCAN+rVV10 had the right sign in 8, and was off by 0.39 eV (72%) on average. The references are all one laboratory's, from growth that may not have reached equilibrium, and no compound was checked. RPBE has no dispersion term, so can put a state that dispersion binds, as it does a large adsorbed molecule, far too high. The methods' agreement is therefore also counted without it. "], "members": [{"member": "GaP", "note": "Its own record lists a doubt. The program warned of one of its states in HSE06-D3(BJ).", "r²SCAN+rVV10": 0.02, "HSE06-D3(BJ)": -0.02, "rev-vdW-DF2": 0.08, "RPBE": 0.06}, {"member": "InP", "note": "Its own record lists a doubt. The program warned of one of its states in HSE06-D3(BJ).", "r²SCAN+rVV10": -0.15, "HSE06-D3(BJ)": -0.3, "rev-vdW-DF2": -0.01, "RPBE": -0.13}], "agreement": {"margin": 0.03, "all methods but RPBE": {"on_each_member's_sign": {"agree": 0, "disagree": 0, "too_close_to_tell": 2}, "on_each_pair's_order": {"agree": 1, "disagree": 0}}, "all methods": {"on_each_member's_sign": {"agree": 0, "disagree": 0, "too_close_to_tell": 2}, "on_each_pair's_order": {"agree": 1, "disagree": 0}}, "HSE06-D3(BJ) against r²SCAN+rVV10": {"on_each_member's_sign": {"agree": 1, "disagree": 0, "too_close_to_tell": 1}, "on_each_pair's_order": {"agree": 1, "disagree": 0}, "mean_difference": -0.095, "mean_absolute_difference_as_percent_of_the_mean_size": 111.8, "mean_absolute_difference_in_changes_between_members_as_percent_of_their_mean_size": 64.7}, "rev-vdW-DF2 against r²SCAN+rVV10": {"on_each_member's_sign": {"agree": 0, "disagree": 0, "too_close_to_tell": 2}, "on_each_pair's_order": {"agree": 1, "disagree": 0}, "mean_difference": 0.1, "mean_absolute_difference_as_percent_of_the_mean_size": 117.6, "mean_absolute_difference_in_changes_between_members_as_percent_of_their_mean_size": 47.1}, "RPBE against r²SCAN+rVV10": {"on_each_member's_sign": {"agree": 1, "disagree": 0, "too_close_to_tell": 1}, "on_each_pair's_order": {"agree": 1, "disagree": 0}, "mean_difference": 0.03, "mean_absolute_difference_as_percent_of_the_mean_size": 35.3, "mean_absolute_difference_in_changes_between_members_as_percent_of_their_mean_size": 11.8}}}]}